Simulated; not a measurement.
{"formula": "Cr4Zr3NbF24", "space_group": "Pm", "property": "effective masses", "method": {"name": "r²SCAN+U without spin–orbit coupling or phonons, as the bare bands' conductivity masses, averaged over each edge's carriers at 300 K", "program": "The DFT code and BoltzTraP2 26.3.1", "known_error": "We have no test on magnets or on bands as narrow as its electrons' and holes', whose masses depend strongly on the functional and the U, and whose real carriers often hop as small polarons."}, "notes": ["A carrier's mass is the harmonic mean over directions.", "The distance to the next band is the least at one k-point, among the states within 0.1 eV of the edge.", "The moments are held in their order, which a real crystal may have lost at 300 K. Another order, even of nearly the same energy, can halve or double a heavy mass.", "Values are capped at 50 mₑ. A heavier mass is only rough, and the interpolation's noise can make it far too light.", "The calculated cell is nearly 4 copies of a smaller one. That folds the bands, so the next band can be the same one, brought from another wavevector.", "These masses can depend strongly on the U, and with the same U two codes differed by a quarter in one of our tests. Real carriers in such a crystal may hop as small polarons, which are left out.", "The remaining notes are on the crystal's structure and ground state.", "r²SCAN+U can choose the wrong magnetic order, or give one to a crystal that really has none."], "caution": "Some of these results are doubtful; see the notes after them.", "structure": {"cell": {"a": 5.832, "b": 8.054, "c": 11.635, "beta": 90.07}, "sites": [["Cr", "1a", 0, 0, 0], ["Cr", "1a", 0.0078, 0, 0.4993], ["Cr", "1b", 0.4998, 0.5, 0.2488], ["Cr", "1b", 0.5097, 0.5, 0.7526], ["Zr", "1a", 0.4786, 0, 0.2453], ["Zr", "1a", 0.5298, 0, 0.7526], ["Zr", "1b", 0.0296, 0.5, 0.4993], ["Nb", "1b", 0.9793, 0.5, 0.0044], ["F", "1a", 0.1925, 0, 0.1423], ["F", "1a", 0.2543, 0, 0.3805], ["F", "1a", 0.2715, 0, 0.6438], ["F", "1a", 0.3316, 0, 0.8894], ["F", "1a", 0.7396, 0, 0.3531], ["F", "1a", 0.6697, 0, 0.1067], ["F", "1a", 0.7574, 0, 0.6175], ["F", "1a", 0.8137, 0, 0.856], ["F", "1b", 0.1581, 0.5, 0.1429], ["F", "1b", 0.2053, 0.5, 0.8837], ["F", "1b", 0.3016, 0.5, 0.3882], ["F", "1b", 0.2715, 0.5, 0.6278], ["F", "1b", 0.7025, 0.5, 0.1112], ["F", "1b", 0.7437, 0.5, 0.8775], ["F", "1b", 0.8162, 0.5, 0.3676], ["F", "1b", 0.7839, 0.5, 0.6149], ["F", "2c", 0.0245, 0.2487, 0.5003], ["F", "2c", 0.4812, 0.2521, 0.2466], ["F", "2c", 0.5246, 0.252, 0.7514], ["F", "2c", 0.9824, 0.2489, 0.0026]], "relaxed_in": "r²SCAN+U (U = 1 eV on Cr)", "starting_structure": "a calculated one from the Materials Project"}, "values": {"electron_mass_mₑ": "over 50", "electron_masses_by_direction_mₑ": {"along b": 23, "along a": "over 50", "along c": "over 50"}, "electron_density_of_states_mass_mₑ": 12, "effective_density_of_conduction_states_at_300_K_per_cm3": 1.1e+21, "distance_to_the_next_conduction_band_of_its_spin_eV": 0.12, "hole_mass_mₑ": "over 50", "hole_masses_by_direction_mₑ": {"along b": 36, "across that direction": "over 50"}, "hole_density_of_states_mass_mₑ": 13, "effective_density_of_valence_states_at_300_K_per_cm3": 1.2e+21, "distance_to_the_next_valence_band_of_its_spin_eV": 0.16}, "ground_state": {"method": "r²SCAN+U", "program": "dft", "energy_above_hull_meV_per_atom": 43, "magnetic_order": "antiferromagnetic"}, "notes_on_the_results": {"notes": ["Electrons: 22.8 mₑ along b, over 100000 along a and over 100000 along c, with a harmonic mean of 68. Their density-of-states mass, with all bands and valleys, is 12.1 mₑ. At the edge's own wavevector, the next band of its spin lies 0.15 eV higher. Among the states within 0.1 eV of the edge, that vertical distance falls to about 0.12 eV.", "Holes: 36.0 mₑ along b and over 15000 across that direction, with a harmonic mean of 110. Their density-of-states mass, with all bands and valleys, is 12.9 mₑ. At the edge's own wavevector, the next band of its spin lies 0.23 eV lower. Among the states within 0.1 eV of the edge, that vertical distance falls to about 0.16 eV.", "The gap of these bands, 0.91 eV, is well under HSE06's, 2.46, but HSE06 can overstate the gaps of such compounds, so either may be the nearer.", "The remaining notes are on the crystal's structure and ground state.", "The lowest calculated mixture of competing phases rests on the fitted energy of Cr, with which that metal's compounds are usually off by 0.1 eV for each of its atoms, and seldom by over 0.3. Alloys and other metal-rich compounds of Cr are left out in r²SCAN+U, and one of them might lower the mixture.", "The crystal has moments on Nb, which has no U, and in our tests on such compounds the gap in r²SCAN+U was typically a third of HSE06's."]}, "run_times": {"this_property": ["r²SCAN+U single point with band energies, 4 runs (64 atoms, 48 k-points, spin-polarised): from 3.2 min (bands at 40 k-points) to 24 min (bands at 320 k-points) on 16 vCPUs (AMD EPYC), summing to 53 min.", "BoltzTraP2, band interpolation and Boltzmann transport (64 atoms, 16 bands, 20 irreducible k-points): 3 s on 4 vCPUs (Intel Xeon).", "Together these used 14 vCPU-hours."]}}